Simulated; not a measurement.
{"formula": "Ba2GaUO6", "space_group": "Fm-3m", "property": "electric field gradients and quadrupole couplings", "method": {"name": "r²SCAN+U (U = 1 eV on uranium)", "program": "dft", "known_error": "In our tests on 74 crystals, none a known magnet or with a U, 83 quadrupole couplings lay typically 10% from the measured ones, but small ones can be far off, and in four salts with nearly degenerate d orbitals Fe's Mössbauer splittings were mostly 1.6 to 3 times too large."}, "notes": ["The gradients are for atoms at rest. Vzz is the tensor's principal value of largest size. A coupling is the size of eQVzz/h, for the isotope's tabulated quadrupole moment Q (Stone, IAEA, INDC(NDS)-0833, 2021).", "Spin–orbit coupling is left out, which can move the gradients at and beside U. In our tests it moved some heavy elements' by next to nothing, and Bi's in Bi₂Se₃ by over half.", "The gradients are those of the magnetic state, whose order, uneven filling of the orbitals or slight distortion can give a site a gradient or an asymmetry that the structure's symmetry forbids. Where it makes a site's atoms differ, the largest is given. An NQR line leaves out the hyperfine field of that order, which would split it.", "The remaining notes are on the crystal's structure and ground state.", "The ground state's moments on uranium are the spins alone, without the orbital moments that spin–orbit coupling brings. The real moments on uranium, and their order, may be quite different, or they may vanish.", "In our tests on UO₂, CeO₂ and CeF₃, the gap in r²SCAN+U was about 1 to 3 eV too narrow (against the measured gaps in Chen and Kaltsoyannis, J. Phys. Chem. C 126, 11426, 2022; Lukens et al., Chemical Science, 2023; and Itoh et al., Journal of Luminescence, 2009).", "With spin–orbit coupling a gap in r²SCAN+U is usually too narrow, so it needn't be nearer the real one than the gap without.", "r²SCAN+U can choose the wrong magnetic order, or give one to a crystal that really has none."], "caution": "The crystal's structure or ground state is in some doubt; see the notes after the results.", "structure": {"cell": {"a": 8.33}, "sites": [["Ba", "8c", 0.25, 0.25, 0.25], ["Ga", "4a", 0, 0, 0], ["U", "4b", 0.5, 0.5, 0.5], ["O", "24e", 0.2421, 0, 0]], "relaxed_in": "r²SCAN+U (U = 1 eV on uranium)", "starting_structure": "a calculated one from the Alexandria database"}, "values": {"sites": {"Ba": {"Vzz_1e21_V_per_m2": 0.0}, "Ga": {"Vzz_1e21_V_per_m2": 0.008, "asymmetry": 0.0, "isotope": "69Ga", "quadrupole_coupling_size_MHz": 0.032, "highest_NQR_line_MHz": 0.016}, "U": {"Vzz_1e21_V_per_m2": null}, "O": {"Vzz_1e21_V_per_m2": 3.41, "asymmetry": 0.0, "Vzz_axis": "along ⟨100⟩ (along its bonds to Ga and U)", "isotope": "17O", "quadrupole_coupling_size_MHz": 2.11, "highest_NQR_line_MHz": 0.632}}}, "ground_state": {"method": "r²SCAN+U", "program": "dft", "energy_above_hull_meV_per_atom": 0, "magnetic_order": "antiferromagnetic"}, "notes_on_the_results": {"notes": ["In 10²¹ V/m², Vzz comes out as +0.01 (asymmetry 0.00) at U. That isn't given as a value, since the f shell may be partly filled, and this calculation can't be relied on for which of its orbitals are filled.", "Among the atoms of O, Vzz lies along 3 different directions.", "By Löwdin's projections, O's p orbital along the axis of Vzz holds 1.55 electrons, and the two across it 1.67 each on average. These counts move charge from anions to cations, so they compare only between sites with like neighbours, and to about 0.03 electron. In our tests an imbalance of under 0.2 electron followed the gradient poorly.", "The remaining notes are on the crystal's structure and ground state.", "The electrons with a U may settle in several states, and this is the lowest that a search found in this cell."]}, "run_times": {"this_property": ["r²SCAN+U single point with electric field gradients (20 atoms, 256 k-points, spin-polarised): 27 s on 16 vCPUs (Intel Xeon).", "r²SCAN+U single point (20 atoms, 256 k-points, spin-polarised): 51 s on 16 vCPUs (Intel Xeon).", "Together these used 21 vCPU-minutes."]}}